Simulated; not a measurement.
{"formula": "CaMn3O5", "space_group": "P2_1/m", "property": "dielectric response", "method": {"name": "PBEsol+U (U = 3.9 eV on Mn) perturbation theory, at 0 K", "program": "dft", "known_error": "In our tests of PBEsol on magnetic insulators, nearly all with a U, the electronic permittivity was typically 17% above the measured one (17 crystals, whose mean errors ran from 5 to 40%), and the static one typically 15% off, mostly too high, and at worst by about 43% (19, many measured at room temperature)."}, "notes": ["The remaining notes are on the crystal's structure and ground state.", "In our tests on oxides, the gap in r²SCAN with a U missed measured ones by 0.5 eV on average, and was about as often too wide as too narrow.", "r²SCAN+U can choose the wrong magnetic order, or give one to a crystal that really has none.", "With a U, an order of the d orbitals can distort a crystal far more than it really does."], "caution": "The crystal's structure or ground state is in some doubt; see the notes after the results.", "values": {"static_permittivity": null, "electronic_permittivity": null, "ionic_permittivity": null, "refractive_index": null, "principal_refractive_indices": null, "birefringence": null, "reflectance_below_the_gap": null, "electronic_polarisability_Å3_per_formula_unit": null, "static_permittivity_tensor": null, "electronic_permittivity_tensor": null, "born_charges_e": null, "infrared_active_frequencies_cm-1": null, "permittivity_that_each_adds": null, "other_optical_frequencies_cm-1": null, "highest_polar_longitudinal_frequency_cm-1": null}, "structure": {"cell": {"a": 3.13, "b": 12.531, "c": 5.258, "beta": 106.34}, "sites": [["Ca", "2e", 0.4585, 0.25, 0.9389], ["Mn", "2a", 0, 0, 0], ["Mn", "4f", 0.2892, 0.6085, 0.5482], ["O", "2e", 0.8017, 0.25, 0.6025], ["O", "4f", 0.0547, 0.1342, 0.1735], ["O", "4f", 0.4336, 0.0464, 0.7313]], "relaxed_in": "r²SCAN+U (U = 1.7 eV on Mn)", "starting_structure": "a calculated one from the Open Quantum Materials Database"}, "ground_state": {"method": "r²SCAN+U", "program": "dft", "energy_above_hull_meV_per_atom": 33, "magnetic_order": "antiferromagnetic"}, "notes_on_the_results": {"notes": ["No permittivity is given. In r²SCAN+U the gap is under 0.3 eV, so the crystal was relaxed again in PBEsol+U, with a U of 3.9 eV on Mn. These results are for that crystal, and the structure that is given is the one from which it began. The new cell is 0.1% smaller. In PBEsol+U the crystal has no gap, so it screens a steady field completely.", "The remaining notes are on the crystal's structure and ground state.", "The crystal's relaxation began in space group Cmcm with 18 atoms in the primitive cell, and didn't keep that symmetry.", "Against the structure on which the magnetic orders were first compared, the lowest one's relaxation strains the crystal by up to 1.2% and shifts atoms by up to 0.22 Å."]}, "run_times": {"this_property": ["PBEsol+U single point, 2 runs (36 atoms, 24 k-points, spin-polarised): 15 to 17 s each on 4 vCPUs (AMD EPYC).", "PBEsol+U single point (36 atoms, 216 k-points, spin-polarised): 64 s on 16 vCPUs (Intel Xeon).", "PBEsol+U search for the lowest filling of the orbitals (36 atoms, 10 k-points, spin-polarised, light settings): 15 s on 4 vCPUs (AMD EPYC).", "PBEsol+U relaxation (36 atoms, 96 k-points, spin-polarised, 6 steps): 26 s on 16 vCPUs (AMD EPYC).", "PBEsol+U single point with band energies, 3 runs (36 atoms, 216 k-points, spin-polarised): from 32 s (bands at 45 k-points) to 75 s (bands at 24 k-points) on 16 vCPUs, summing to 3.0 min.", "Together these used 75 vCPU-minutes."]}}